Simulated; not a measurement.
{"material": "amorphous Si₄₆B₃₀P₂₄ oxide", "nominal_atomic_percent": {"B": 10.1, "O": 66.33, "P": 8.08, "Si": 15.49}, "how_its_cells_were_made": "The learned potential PET-MAD-S 1.6 cooled 6 melts of about 99 atoms (starting temperature 4200 to 4500 K) at 120 K/ps, with its pressure corrected to DFT's, to 45% of their starting temperature, and then to 300 K in a few ps. VASP, in r²SCAN+rVV10 without spin, then relaxed each glass's atoms and volume at 0 K. Springs kept the hot anions from pairing. So fast a quench leaves more disorder than a real glass has, and the composition may really crystallise or unmix.", "cell": "Number 3 of 6. One cell's values scatter about the glass's.", "atoms_in_the_cell": {"B": 10, "O": 65, "P": 8, "Si": 15}, "structure": {"method": "A learned potential's quench, last relaxed in r²SCAN+rVV10 by our DFT code.", "cubic_cell_side_angstrom": 11.164, "positions_angstrom": {"B": [[4.59, 3.08, 10.29], [0.65, 6.98, 3.18], [4.15, 9.21, 3.24], [4.3, 9.43, 8.4], [2.66, 6.49, 4.68], [10.46, 0.71, 5.0], [5.2, 0.47, 7.74], [6.2, 10.11, 0.38], [0.87, 10.13, 8.0], [9.35, 7.27, 10.42]], "O": [[8.35, 9.48, 7.18], [6.78, 8.17, 8.89], [3.12, 0.82, 1.61], [5.62, 5.73, 2.08], [9.31, 5.77, 10.2], [3.39, 7.49, 5.43], [3.67, 8.7, 9.35], [5.35, 10.87, 1.14], [2.38, 5.25, 5.45], [6.42, 1.2, 8.23], [4.95, 1.37, 4.29], [5.45, 2.18, 2.11], [10.13, 3.46, 10.18], [1.85, 7.41, 10.64], [4.38, 8.88, 7.12], [9.35, 0.87, 9.8], [5.82, 8.84, 0.13], [9.4, 0.02, 5.69], [3.01, 9.5, 2.6], [2.34, 9.98, 0.11], [5.92, 6.32, 10.56], [3.53, 5.99, 3.52], [4.7, 6.3, 7.3], [0.3, 1.17, 5.74], [3.77, 6.55, 1.03], [10.37, 0.82, 3.67], [6.69, 3.06, 4.13], [4.58, 4.12, 0.09], [7.39, 10.58, 11.06], [10.69, 10.09, 7.56], [10.46, 7.09, 3.43], [4.8, 1.79, 10.81], [8.15, 7.67, 11.11], [4.13, 1.64, 7.66], [4.72, 9.94, 4.21], [5.39, 0.05, 6.42], [8.09, 7.65, 4.33], [10.13, 8.8, 5.51], [1.75, 10.89, 7.37], [4.84, 8.02, 2.88], [7.24, 0.74, 3.25], [9.64, 9.53, 3.06], [4.54, 4.04, 5.2], [3.31, 3.97, 7.37], [0.76, 10.66, 2.1], [3.21, 3.05, 9.63], [8.04, 6.94, 6.89], [8.03, 3.02, 8.68], [1.45, 7.03, 4.26], [5.85, 7.74, 5.57], [4.78, 10.66, 8.67], [2.38, 2.72, 5.44], [9.51, 4.49, 1.27], [6.47, 3.32, 6.83], [1.12, 6.9, 1.92], [7.96, 2.1, 0.09], [1.73, 2.09, 7.76], [9.4, 7.85, 9.05], [10.48, 7.65, 0.06], [6.89, 5.37, 5.16], [5.6, 3.42, 9.19], [0.4, 5.26, 11.12], [9.57, 0.2, 1.21], [2.88, 0.31, 5.36], [1.11, 9.35, 9.06]], "P": [[9.65, 9.89, 6.49], [6.19, 1.74, 3.42], [4.38, 6.62, 2.46], [3.1, 2.63, 8.19], [3.11, 3.98, 5.8], [6.57, 2.72, 8.26], [10.05, 4.77, 11.11], [4.56, 7.49, 6.45]], "Si": [[8.52, 0.53, 0.05], [7.24, 6.91, 5.49], [0.65, 6.83, 0.37], [9.55, 8.25, 4.01], [2.29, 10.57, 1.6], [4.64, 1.15, 1.09], [1.81, 1.07, 6.34], [5.04, 5.57, 0.47], [6.16, 3.97, 5.36], [6.7, 7.75, 10.47], [4.45, 0.07, 5.14], [8.17, 8.04, 8.08], [8.91, 2.44, 9.95], [2.26, 8.87, 10.1], [10.37, 10.87, 2.49]]}}, "density": {"method": "The volume that VASP's r²SCAN+rVV10 gave after the learned potential's quench.", "known_error": "It was 4% from the measured density (root mean square) in 45 oxide glasses and dense films.", "g_per_cm3": 2.17}, "thermal_conductivity": {"method": "Calculated by the harmonic theory of Allen and Feldman, in r²SCAN+rVV10 without spin, by our plane-wave PAW DFT code. That relaxed the cell's atoms again at its volume, to 0.003 eV/Å, and found its force constants by perturbation theory, at 500 eV and Γ. They were interpolated to 4×4×4 wavevectors, with the long-ranged forces of the Born charges. A mode's diffusivity sums its couplings to the others by the heat flux, and we gave that sum's delta function a Gaussian's standard deviation of 1.7 meV, which is four spacings of the lower half of the modes. The modes have Bose–Einstein statistics, and the structure is frozen at every temperature. Anharmonicity, the long free paths of sound waves, any electrons' heat and a film's interfaces are left out.", "known_error": "It usually reads low, and it failed its check on films. For about 55 bulk oxide glasses at room temperature, it gave a median 0.8 of the measured value, and 0.65 to 1.1 for eight in ten. About a quarter of those were measured as diffusivities, which we multiplied by our own heat capacities. For 19 oxide and nitride films the median was 0.8 too, but that range was 0.5 to 1.6, and it predicted the changes between one laboratory's films no better than assuming none. In–Zn and In–Ga–Zn oxides read 0.45 to 0.75, and no oxide of Hf or Zr could be checked. Other temperatures are nearly unchecked, and the cold values can be much lower still, as Si₃N₄'s was at 100 K.", "at_300_k_w_per_m_k": 0.761, "along_x_y_and_z_at_300_k_w_per_m_k": [0.652, 0.75, 0.883], "by_temperature_w_per_m_k": {"100 K": 0.379, "150 K": 0.522, "200 K": 0.626, "250 K": 0.702, "300 K": 0.761, "400 K": 0.845, "500 K": 0.9, "600 K": 0.937}}, "dielectric_response": {"method": "Perturbation theory in r²SCAN+rVV10 by our DFT code, on a shifted 2×2×2 mesh, with the ions' part from the harmonic modes at Γ. One soft mode can dominate that part in a cell.", "known_error": "These weren't themselves checked against measurements. In 356 oxide cells both constants were a median 2% above those of a method in VASP, whose static constant erred by about 25% against measured oxides. That one was 1.6 to 1.8 times too high for five of nine films with much La or Zr, and only 0.4 to 0.6 of the four highest measured constants, those of Nb₂O₅, SrTa₂O₆, LaLuO₃ and a bismuth borate.", "electronic_dielectric_constant": 2.15, "static_dielectric_constant": 4.02, "mean_born_charges_e": {"B": 2.46, "O": -1.54, "P": 3.35, "Si": 3.27}}, "run_times": ["r²SCAN+rVV10 relaxation, perturbation theory with a field and Allen–Feldman sums in our DFT code (98 atoms): 404 s on 16 vCPUs (AMD EPYC)."]}